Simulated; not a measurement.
{"film": "amorphous InGaZnO₄ (cooled at 270 K/ps)", "defect": "an oxygen vacancy", "method": "Plane-wave PAW DFT in VASP 6.6.1, with the potentials In_d, Ga_d_GW, Zn, O and H, at 450 eV, in a periodic amorphous cell of about 72 metal atoms, made self-consistent at the one k-point (¼, ¼, ¼). Each run begins with a rough one in PBEsol, which in a charged cell gives a BRMIX warning, as it starts from neutral atoms. Every run is a single point at a structure that r²SCAN relaxed in our DFT code, in a cell that a learned potential had quenched. A defect's structure is a minimum from a search about one site. It needn't be the lowest there, nor its charge the stable one. The cell has one defect for about 100 O, and a uniform background cancels any charge. Its O are matched to the perfect film's by the least movement, which also names any vacant site, and a distance from the defect is from the nearest of that site and its H. r²SCAN and LAK are meta-GGAs, and HSE06 is a screened hybrid. A quadrupole coupling, as NMR sees it, is C_Q = eQV_zz/h, where V_zz is the largest principal value in size of the electric field gradient at the nucleus, with the atoms at rest and no spin. η is that tensor's asymmetry, from 0 to 1, and near 1 the sign of C_Q means little. Q is 2.85783 for ²H, −25.58 for ¹⁷O, 772 for ¹¹⁵In, 107 for ⁷¹Ga and 122 for ⁶⁷Zn, in mb (Pyykkö, Mol. Phys. 116, 1328, 2018), the last good to 8%. The cores are frozen, so their polarisation is left out. The atoms described are any H, any hydroxyl's O, the nearest metal to any H on metal and, where electrons are trapped, the nearby metal or pair of metals whose spheres gain most s electrons in r²SCAN. Beside an H, those must also match the metals that hold the electrons in our DFT code. If that leaves no O or no metal, the most changed one is added, which is that within 4 Å whose 1s level the defect moves most, up or down. In, Ga and Zn count as bonded to O within 2.65, 2.35 and 2.5 Å, and to H within 2.45, 2.2 and 2.25, and H to O within 1.3.", "film's_making": "The film is modelled by 8 cubic, periodic and stoichiometric cells of 168 atoms, with no surface and no hydrogen of their own. A learned potential cooled each from a melt, at 270 K/ps from 1,900 to 700 K, at no pressure. r²SCAN relaxed the cells to zero pressure, though a cube keeps a shear stress of about 1 GPa, and aged them: it put a vacancy (neutral, and +2) or a proton at each O, or a hydride beside each metal atom, relaxed, undid that and relaxed again, and kept any form that was over 0.04 eV lower with no O–O or metal–metal bond. A wider search can still find lower ones. A sputtered or ALD film isn't made so, and its structure may differ.", "known_errors": "Against PySCF's r²SCAN with all electrons in 11 small molecules, the gradients at In, Ga and Zn were on average 10 to 12% too small with the usual potentials, and 2 to 4% with semicore ones, which free the next s and p shells. With either they were about 4% too small at O, and 3% too large at H. In four cells of amorphous InGaZnO₄, semicore potentials raised In's by 10%, Ga's by 9% and Zn's by 4%. No value here is corrected for that. In five defects' cells with the usual potentials, a cutoff of 600 eV or four k-points moved an element's in r²SCAN by under 1% on average. No larger cell was tried, and no second code has repeated a film.", "lab_check": "Against seven measured couplings of Zn, Ga and O in crystalline oxides and hydroxides, r²SCAN's median miss was 20%, which misses our bar of 15%, LAK's 20% and HSE06's 18%. r²SCAN's were 20 to 26% too small at three Ga, 43% at the one Zn, and up to 17% too large at three O. With semicore potentials, which we tried afterwards, its median miss was 18%. We found none at In or H, or in a film.", "series": "Quadrupole couplings: oxygen vacancies in amorphous InGaZnO₄ (cooled at 270 K/ps)", "cell": {"name": "cell 6, site 80", "atoms_with_no_defect": "In24 Ga24 Zn24 O96", "side_Å": 12.91, "film's_density_g/cm³": 5.75}, "charge": "+2", "metals_about_the_vacant_site_in_the_perfect_film": "In2Zn", "atoms_within_4_Å_of_the_defect_or_described_below,_by_their_numbers_in_this_cell,_xyz_in_Å": "the vacant site: 0.00 0.00 0.00; Zn 48: -1.27 -1.35 0.73; In 11: -0.47 1.94 0.31; O 129: -1.70 0.34 1.33; O 156: 1.12 1.21 1.46; O 119: -1.43 1.49 -1.54; In 5: -0.80 -0.39 -2.48; O 87: -2.34 -1.13 -1.10; Ga 42: 0.43 0.51 3.01; O 77: 0.37 -1.30 2.77; O 86: 0.83 0.84 -2.87; O 140: 0.11 -2.19 -2.30; O 107: -0.69 -3.08 0.45; Ga 45: 1.98 1.80 -1.84; O 155: 1.13 2.99 -0.79; O 159: 3.11 0.88 -0.64; Ga 31: 2.91 1.57 1.13; Zn 70: -3.31 0.56 -1.36; O 123: 2.83 -2.28 -0.89; Zn 52: 1.99 -1.96 -2.66; O 164: -1.33 3.56 1.13", "nuclei": [{"nucleus": "¹⁷O of atom 107", "is": "the most changed O within 4 Å", "neighbours_(and_how_many_O_each_metal_has)": "Zn at 1.85 Å (3 O), In at 2.03 Å (4 O), In at 2.22 Å (6 O)", "from_the_defect_Å": 3.19, "in_the_perfect_film": "Zn at 1.96 Å (4 O), In at 2.03 Å (5 O), In at 2.13 Å (6 O)", "moved_from_there_Å": 0.08, "in_the_perfect_film_in_r²SCAN": {"C_Q_MHz": 5.64, "η": 0.87}, "C_Q_MHz": {"r²SCAN": 5.88, "LAK": 5.41, "HSE06": 6.16}, "η": {"r²SCAN": 0.47, "LAK": 0.46, "HSE06": 0.48}}, {"nucleus": "⁶⁷Zn of atom 48", "is": "the most changed metal within 4 Å", "neighbours": "O at 1.85, 1.85 and 2.13 Å; nearest metal In at 3.23 Å", "from_the_defect_Å": 1.99, "in_the_perfect_film": "O at 1.92, 1.93, 1.96 and 2.14 Å; nearest metal In at 3.00 Å", "moved_from_there_Å": 0.13, "in_the_perfect_film_in_r²SCAN": {"C_Q_MHz": 23.6, "η": 0.72}, "C_Q_MHz": {"r²SCAN": -49.4, "LAK": -49.3, "HSE06": -52.3}, "η": {"r²SCAN": 0.94, "LAK": 0.97, "HSE06": 0.86}}], "other_atoms_within_4_Å": {"columns": "the atom (and its neighbours), its distance from the defect in Å, C_Q in MHz in the perfect film in r²SCAN, the same here in r²SCAN, LAK and HSE06, and η here in r²SCAN", "rows": ["In 11 (5 O) 2.02 -283 130 129 -133 0.96", "O 129 (In2Zn, was InGaZn) 2.19 5.43 5.81 5.65 5.97 0.40", "O 156 (InGa2) 2.20 4.79 5.29 4.79 5.60 0.46", "O 119 (In2GaZn) 2.57 2.99 3.53 3.40 3.64 0.23", "In 5 (5 O, was 6 O) 2.64 -106 175 173 184 0.75", "O 87 (In2Zn2) 2.82 3.43 3.44 3.28 3.59 0.58", "Ga 42 (4 O) 3.08 -19.2 17.3 17.4 17.9 0.55", "O 77 (Ga2) 3.09 4.62 4.88 4.49 5.12 0.74", "O 86 (In2Ga) 3.11 4.77 4.99 4.67 5.19 0.44", "O 140 (In2Zn, was In2Zn2) 3.18 -2.62 5.77 5.29 6.05 0.38", "Ga 45 (4 O) 3.25 21.0 21.5 21.4 22.4 0.69", "O 155 (InGaZn) 3.29 4.36 4.67 4.39 4.80 0.19", "O 159 (In2Ga2) 3.30 3.53 3.56 3.22 3.80 0.41", "Ga 31 (4 O) 3.50 18.4 19.9 19.9 20.6 0.57", "Zn 70 (4 O) 3.62 24.9 26.3 26.8 26.8 0.23", "O 123 (InGaZn) 3.74 5.24 4.74 4.31 4.99 0.41", "Zn 52 (5 O) 3.86 33.4 30.7 31.4 31.0 0.77", "O 164 (In2Zn) 3.97 3.60 3.28 2.99 3.49 0.04"]}, "run_times": ["r²SCAN ground state, with core levels and field gradients, in VASP, 2 runs (167 to 168 atoms): 442 to 670 s each on 16 vCPUs (AMD EPYC, Intel Xeon).", "LAK ground state, with core levels and field gradients, in VASP (167 atoms): 910 s on 16 vCPUs (AMD EPYC).", "HSE06 ground state, with core levels and field gradients, in VASP (167 atoms): 3,245 s on 16 vCPUs (AMD EPYC)."]}